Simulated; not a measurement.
{"formula": "C2H6AlBr3Te", "space_group": "Pbcm", "property": "lattice thermal conductivity", "of": {"temperature_K": 300}, "method": {"name": "the phonons' Boltzmann equation with three-phonon, four-phonon and isotope scattering, and wave-like tunnelling between branches, on forces from r²SCAN+rVV10", "program": "The DFT code, phono3py 4.13 and FourPhonon 1.3, with our own scripts for the force constants", "known_error": "In our tests near 300 K, some in PBEsol, crystals that were too anharmonic for this method or had imaginary modes came out at 0.3 to 4 times the measured value."}, "notes": ["An element's sites are numbered in the order in which the structure lists them.", "Wavevectors q are in the reciprocal axes of the conventional cell.", "The values leave out spin–orbit coupling.", "The remaining notes are on the crystal's structure and ground state.", "In a crystal of molecules, the gap in r²SCAN+rVV10 was typically 35 to 45% narrower than by G₀W₀ in our tests."], "caution": "Some of these results are doubtful; see the notes after them.", "structure": {"cell": {"a": 6.525, "b": 13.326, "c": 10.545}, "sites": [["Al", "4d", 0.0405, 0.0536, 0.25], ["C", "8e", 0.3461, 0.6464, 0.6046], ["H", "8e", 0.2685, 0.6434, 0.5135], ["H", "8e", 0.4311, 0.7161, 0.6161], ["H", "8e", 0.4442, 0.5813, 0.6173], ["Te", "4d", 0.1181, 0.8547, 0.25], ["Br", "4d", 0.3097, 0.5721, 0.25], ["Br", "8e", 0.1822, 0.1179, 0.0677]], "relaxed_in": "r²SCAN+rVV10", "starting_structure": "a measured one from the Crystallography Open Database"}, "values": {"conductivity_W_per_m_K": null}, "ground_state": {"method": "r²SCAN+rVV10", "program": "dft", "energy_above_hull_meV_per_atom": 56, "magnetic_order": "none"}, "notes_on_the_results": {"notes": ["The conductivity isn't settled, since the calculation gives its phonons a mean width of 67.0% of their frequencies, counting none as over 100%, which is too wide for the method, whose limit is 8%. That width may be the method's error, since the crystal has stiff bonds, with phonons up to 3181 cm⁻¹, and where such bonds swing, as in a molecular ion, this method can overstate four-phonon scattering. Without four-phonon scattering, whose calculated rates are unsure once they are so high, the mean width would be 6.4%. The fitted force constants give no imaginary phonon.", "Much of the heat would pass by tunnelling between modes, which this method overestimates in a crystal of weakly bound layers, chains or molecules. The solution itself came to 2.36 W/(m K), as a mean over directions. That and the figures below may be far off, and count as no values. In our tests, crystals that were too anharmonic mostly came out at 0.4 to 0.9 times their measured conductivities, but CuI at 4 times. The force constants were fitted to the forces in 36 randomly displaced supercells, with Born charges found by perturbation theory with r²SCAN.", "By direction, the solution came to 2.10 W/(m K) along a, 3.07 along b and 1.92 along c. The lowest isn't settled, since much of it is tunnelling between modes, which this method overestimates across weakly bound layers or chains. The middle principal value, 2.10, may be too high, since 99% of it is tunnelling between modes, which this method overestimates across weakly bound chains or molecules.", "The heat capacity is 1.35 MJ/(m³ K). In displacements as large as classical thermal motion's, the cubic forces are 17% of the harmonic ones. The strongest bonds set that figure, which says little of a loosely held atom. Over all the modes, most of which carry little heat, the phonons' widths are on average 67.0% of their frequencies, and would be 6.4% without four-phonon scattering. Four-phonon collisions make 73% of the scattering of those that carry the heat.", "Half of the heat is carried by phonons below 34 cm⁻¹, and nine tenths below 419, in a spectrum that reaches 3181 and whose widest gap runs from 1460 to 3048. Half is carried by free paths of over 0.64 nm, in modes that hold 1.7% of the heat capacity. Half is carried by phonons that are faster than 1.1 km/s, and half by those that live longer than 0.74 ps. These medians follow whichever modes still carry the heat, so more scattering can raise them.", "By frequency, in steps of 50 cm⁻¹ from zero, the shares of the heat are 58, 6, 1, 0, 0, 0, 17, 0 and 17%. By branch, counted from the lowest at each wavevector, the first 6 carry 15, 10, 10, 1, 11 and 2%, and the other 150 together 52%.", "These are the 8 modes with the largest shares of the heat on this mesh of 63 wavevectors, each with its number of equivalent wavevectors, its frequency, speed and lifetime, and their joint share: branch 5 at q = (0, 1/3, 0), ×2, 22 cm⁻¹, 2.5 km/s, 1.1 ps, 5.8%; branch 1 at q = (0, 0, 1/3), ×2, 16 cm⁻¹, 1.4 km/s, 2.2 ps, 5.0%; branch 5 at q = (2/7, 0, 0), ×2, 33 cm⁻¹, 1.6 km/s, 2.7 ps, 4.0%; branch 3 at q = (1/7, 0, 0), ×2, 18 cm⁻¹, 2.4 km/s, 0.97 ps, 3.7%; branch 3 at q = (0, 1/3, 0), ×2, 13 cm⁻¹, 1.4 km/s, 2.1 ps, 3.6%; branch 2 at q = (0, 0, 1/3), ×2, 17 cm⁻¹, 1.6 km/s, 0.91 ps, 2.9%; branch 2 at q = (1/7, 0, 0), ×2, 11 cm⁻¹, 1.5 km/s, 1.5 ps, 2.1%; branch 75 at q = (1/7, 1/3, 0), ×4, 336 cm⁻¹, 1.8 km/s, 0.73 ps, 2.1%. The modes nearest Γ also stand for the longer waves that the mesh misses, so their shares, and those of the lowest frequencies, depend on the mesh. The four-phonon rates are sampled at random, so the lifetime and share of a mode that is scattered mostly that way can be far off.", "It would be 9% higher without four-phonon scattering, the same with one isotope of each element, and the same by relaxation times, which treat every collision as resisting the flow. Tunnelling between modes gives 99% of it, or 2.3 W/(m K), which is left out of the shares of the heat above. In grains of 100 nm, whose walls scatter every phonon, it is 2.36 W/(m K), or 100% as much. That includes 2.3 W/(m K) of tunnelling, which was calculated again with the walls' scattering added to the modes' widths. Of the heat in those grains, tunnelling aside, half is carried below 34 cm⁻¹ and nine tenths below 419, and the lowest three branches carry 34%. Tunnelling isn't calculated again for the mean values without four-phonon scattering and with one isotope of each element, but is held at 2.3 W/(m K).", "By the fitted force constants, the lowest optical mode at Γ is 15 cm⁻¹, moving the atoms mostly along a, with 59% of its kinetic energy on Br (39% on Br2 and 19% on Br1) and 28% on Te; and the lowest mode of the waves that double the cell, at q = (0, 1/2, 0), is 8 cm⁻¹, moving the atoms mostly along a, with 57% of its kinetic energy on Br (38% on Br2 and 19% on Br1) and 30% on Te. Under 40 cm⁻¹ the fit can be off by tens of cm⁻¹, and can hide a weak instability. A mode can be low because its atoms are heavy, so these shares needn't show which atom is held most loosely.", "At 300 K its phonons are strongly damped. Heat then also shifts their frequencies, which is left out, and can change the value by a third or more. The widths and the four-phonon share may be too high, and the conductivity too low, since the crystal has stiff bonds, with phonons up to 3181 cm⁻¹, and where such bonds swing, as in a molecular ion, this method can overstate four-phonon scattering. Hydrogen's zero-point motion is large, and its effect on the force constants is left out. In our test, r²SCAN gave LiH 1.5 times its measured conductivity, and NaH 3 times a pressed pellet's.", "In its harmonic spectrum, by frozen waves, a mode at Γ or on the zone's boundary is too soft, beside the calculation's noise, to be sure of its frequency or that it's real."]}, "run_times": {"this_property": ["Drawing of randomly displaced supercells: 4 s on 4 vCPUs (AMD EPYC).", "r²SCAN+rVV10 single point, 40 runs: from 7 s (156 atoms, 1 k-point) to 35 s (260 atoms, 1 k-point) on 16 vCPUs, summing to 10 min.", "r²SCAN DFPT permittivity and Born charges with their ground state (52 atoms, 12 k-points, further k-points of its own for the field's response): 23 s on 16 vCPUs (AMD EPYC).", "phono3py and FourPhonon, phonon Boltzmann transport with three-phonon scattering and randomly sampled four-phonon processes, after a fit of force constants to given forces (52 atoms, 63 three-phonon q-points): 11 min on 16 vCPUs (AMD EPYC).", "Together these used 5.7 vCPU-hours."]}}